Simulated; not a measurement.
{"reaction": "[Cu(H₂O)₄]⁺ + C₆H₈N₃O₂⁻ ⇌ [Cu(C₆H₈N₃O₂)(H₂O)] + 3 H₂O", "what": "Binding of C₆H₈N₃O₂⁻, to give Cu(I) with 1 × L-histidinate, at a net charge of 0", "ligand": {"name": "L-histidinate", "as_a_neutral_molecule": "C₆H₉N₃O₂", "SMILES_without_its_movable_protons,_and_with_its_donors_numbered": "[NH2:1][C@@H](Cc1c[n-:5]c[n:4]1)C([O-:2])=[O:3]"}, "about": "An equilibrium in water at 25 °C and infinite dilution, of the sort that decides what wet etches, cleans and polishes dissolve and keep in solution. A complex here has one central atom, and is given in its lowest form found, with whatever number of bound waters that has. Ions and ligands are crossed to fill series, so many of these species would really precipitate, polymerise or react further, or form too slowly to be seen, and none of that is considered.", "series": ["Binding of C₆H₈N₃O₂⁻, to give M(I) with 1 × L-histidinate, at a net charge of 0", "Binding of L, with a charge of −1, to give Cu(I) with 1 × L, at a net charge of 0", "Binding of C₆H₈N₃O₂⁻, to give Cu(I) with n × L-histidinate, at a net charge of +1 − n"], "method": {"solvent": "There are two models of the water, both inside a continuum. The fuller one gives each solute 12 explicit outer waters, beyond any that are bound to its centre. The other has no outer waters. The continuum has no hydrogen bonds, and hydrates small or highly charged ions too weakly, so without outer waters a reaction that neutralises charge is often too favourable by many powers of ten.", "structures": "The learned potential OrbMol-v2, with a cheap continuum and corrections from DFT, searched the number of bound waters, the donors, the protons' places, the shape and the conformation. The lowest forms were then relaxed in B3LYP-D4 by PySCF, in C-PCM water with SMD's radii, with def2-SVP on H to F, def2-TZVP on heavier atoms (less the main groups' f functions), and diffuse functions on N, chalcogens and halogens. They were ranked by their free energy in ωB97M-V, the main method, less 8 kJ/mol for each bound water, which is our estimate of its gain from outer waters. The lowest was given outer waters, as were any close second and any likely form with one or two more bound waters, which may last only among outer ones. The lowest of those was then taken, by that method and the potential's vibrations, or by DFT's own where those were in doubt. It's used in every method. The model with no outer waters uses the form from which that cluster was begun, which needn't be its own lowest. Except under its clusters, a species is described below as it is with no outer waters.", "outer_waters": "The learned potential searched about 250 arrangements of the outer waters on that form, and B3LYP-D4 relaxed the whole of the likeliest cluster in which the solute keeps its protons and ligands. Its vibrations are from one-sided differences of DFT's forces, less the potential's estimate of their anharmonic error. A solute X has the chemical potential of X(H₂O)₁₂, less that of (H₂O)₁₂ at a twelfth of the liquid's concentration. One minimum so stands for the liquid's many arrangements. Bound waters may come off as it relaxes, which leaves more than 12 outer ones, and those further ones are subtracted at water's own chemical potential. The solute's conformation isn't searched again among the waters, so it may keep an inner hydrogen bond that they would really open. A free ligand, or an ion with only water's ligands, usually has the mean of two or three independent searches. Any CCSD(T) value with outer waters is ωB97M-V's, plus what CCSD(T) changes in the reaction without them, in which each proton is for this counted as H₃O⁺ less H₂O. There is none if a species has another form among the waters.", "free_energies": "All methods share the terms for nuclear motion: a rigid rotor with B3LYP-D4's unscaled harmonic vibrations, from differences of its forces, with Grimme's free-rotor entropy for modes under about 100 cm⁻¹. Small imaginary wavenumbers, which waters' nearly free turns often give, count as real. The terms include the spin's multiplicity and the symmetry number, which for a complex and its clusters is that of its donors on the nearest ideal polyhedron, halved if it's chiral and its ligand isn't. A linear complex has the whole molecule's, if that is larger. Other forms, conformers and orbital degeneracy aren't counted. Solutes are at 1 mol/L, and water is the pure liquid.", "energies": "Final energies are single points by PySCF, in the def2-TZVPD basis with density fitting, in SMD's continuum of water at 25 °C, with SMD18's radii for Br and I and at least 2 Å for each metal. Elements past Kr have def2's scalar-relativistic core potentials, and there is no other relativity, no spin–orbit coupling and no counterpoise correction. The second continuum is C-PCM, with 1.2 times the van der Waals radii (1.32 Å for H, and at least 2.4 Å for metals) and no surface tensions. The values in a vacuum are on the same structures. There most ions with two or more negative charges don't bind their last electrons, which only the basis holds in. CCSD(T) is a composite estimate of its basis limit in a vacuum, with ωB97M-V's solvation energy added: Hartree–Fock in quadruple zeta, MP2's correlation extrapolated from triple and quadruple zeta (both by PySCF), and Psi4's DLPNO-CCSD(T) less its local MP2 in triple zeta, with its normal cut-offs, but for a tight one on pairs and looser ones on triples. The bases are jun-cc-pV(n+d)Z for H, B to F and Al to Cl, cc-pwCVnZ for the d block, and aug-cc-pwCVnZ less its highest diffuse shell for the heavier p block, with core potentials from Cu on. The d block's outer cores and the heavier p block's d shells are correlated, and other cores are frozen. On 14 small reactions of ours, the local approximation was 0.014 eV (0.6% of their mean size) from canonical CCSD(T) on average, and at most 0.04 eV (3%), and bound every complex a little too weakly.", "water": "With outer waters, a water molecule's chemical potential is the step from (H₂O)₁₂ to (H₂O)₁₃, by the means of about 16 searches of each. Without them, it's that of one molecule in the continuum, at 55.34 mol/L.", "properties": "Charges, spins and Wiberg's bond orders are of ωB97M-V's orbitals in SMD, in intrinsic atomic orbitals that are built on the free atoms' Hartree–Fock orbitals. The frontier levels are that calculation's too, where the lowest empty one is often a diffuse state, and the dipole is about the centre of mass.", "tests": "Of 464 species that were searched again with twice the starts, 13 came out over 14 kJ/mol lower with outer waters, which is 2.5 powers of ten in a constant, and 13 as much higher. The largest fall was 25 kJ/mol. Of 925 searches of outer waters on ions that had several, 1 ended over 25 kJ/mol above their middle one, or the lower of two. Such a stray is left out, but wouldn't be noticed in a complex with a ligand, which nearly always has only one. In 189 reactions with no outer waters, ωB97M-V/def2-QZVPPD was 2.9 kJ/mol from the main method on average (4.2% of their free energies' mean size). In 189 reactions with no outer waters, ωB97M-V by Psi4 was 0.9 kJ/mol from the main method on average (1.3% of their free energies' mean size).", "runs": "The runs below include those on rival forms, whose warnings needn't apply to the forms that are used."}, "results": [{"model": "with 12 outer waters", "equation": "[Cu(H₂O)₄]⁺ + C₆H₈N₃O₂⁻ ⇌ [Cu(C₆H₈N₃O₂)(H₂O)] + 3 H₂O", "known_error": "Against 553 binding constants that were measured, or follow from measured constants, ωB97M-V's values with 12 outer waters were 2.5 powers of ten off on average (50% of their mean size), with a mean error of +1.8. The other methods' average misses were: PBE0-D3(BJ) 3.3, r²SCAN-D4 2.9, CCSD(T) 2.5 (on 131). Between like-charged cases that differ only in the ion or the ligand, the 2741 changes were off by 67% of their measured mean size, and 92% of the 1754 of a power of ten or more had the right sign. Within one oxidation state, the 2708 changes were off by 67% of their measured mean size, and 92% of the 1736 of a power of ten or more had the right sign. The check of ωB97M-V, whose marks were 2 powers of ten, 50% and 85%, was missed. For the 80 with a ligand that we class, like this one, as binding by three or more donors, the mean error was +6.2, with a standard deviation of 4.0. For the 47 with this case's charges, the mean error was +0.0, with a standard deviation of 2.1. For the 5 with this ion, the mean error was −1.1, with a standard deviation of 1.3. For the 4 with this ligand, the mean error was +4.6.", "scatter": "Independent searches of one solute's outer waters scatter by about 6 kJ/mol, which here is a standard deviation of about 1.4 in the value.", "log₁₀ K of binding": {"ωB97M-V": 9.7, "PBE0-D3(BJ)": 10.9, "r²SCAN-D4": 10.9, "CCSD(T)": 12.6}, "agreement": "The 4 methods agree in sign, and span 2.9, or 30% of ωB97M-V's value. They share the structures and the model of the water, whose errors aren't in that spread."}, {"model": "with no outer waters", "equation": "[Cu(H₂O)₄]⁺ + C₆H₈N₃O₂⁻ ⇌ [Cu(C₆H₈N₃O₂)(H₂O)] + 3 H₂O", "known_error": "Against 553 binding constants that were measured, or follow from measured constants, ωB97M-V's values with no outer waters were 9.3 powers of ten off on average (185% of their mean size), with a mean error of +9.3. The other methods' average misses were: PBE0-D3(BJ) 10.0, r²SCAN-D4 10.1, LC-ωPBE-D3(BJ) 10.4, CCSD(T) 9.1 (on 188). Between like-charged cases that differ only in the ion or the ligand, the 2741 changes were off by 121% of their measured mean size, and 93% of the 1754 of a power of ten or more had the right sign. Within one oxidation state, the 2708 changes were off by 120% of their measured mean size, and 93% of the 1736 of a power of ten or more had the right sign. The check of ωB97M-V, whose marks were 2 powers of ten, 50% and 85%, was missed. For the 80 with a ligand that we class, like this one, as binding by three or more donors, the mean error was +16.8, with a standard deviation of 9.9. For the 47 with this case's charges, the mean error was +7.4, with a standard deviation of 4.2. For the 5 with this ion, the mean error was +1.9, with a standard deviation of 2.8. For the 4 with this ligand, the mean error was +11.7.", "log₁₀ K of binding": {"ωB97M-V": 14.1, "PBE0-D3(BJ)": 15.6, "r²SCAN-D4": 15.9, "LC-ωPBE-D3(BJ)": 17.7, "CCSD(T)": 17.0}, "agreement": "The 5 methods agree in sign, and span 3.6, or 26% of ωB97M-V's value. They share the structures and the model of the water, whose errors aren't in that spread.", "in_another_continuum": {"ωB97M-V in C-PCM": 14.9}}], "free_energy's_parts_kJ_per_mol": {"ωB97M-V energy in a vacuum": -302.2, "ωB97M-V SMD solvation": 243.5, "B3LYP-D4 nuclear motion, with spin and symmetry": -21.9, "total with no outer waters": -80.6, "ωB97M-V change to the model with outer waters": 25.3, "total with 12 outer waters": -55.3}, "species": [{"species": "[Cu(H₂O)₄]⁺", "spin": "singlet", "coordination_number": 4, "shape": "tetrahedral", "bonds_to_the_centre": [{"donor": "H₂O", "B3LYP-D4_lengths_Å": [2.13, 2.135, 2.158, 2.171], "ωB97M-V_bond_orders": [0.12, 0.11, 0.1, 0.1]}], "ωB97M-V_charges_e": {"Cu": 0.76, "H₂O, on average": 0.06}, "most_positive_proton": {"on": "O", "ωB97M-V_charge_e": 0.43, "B3LYP-D4_bond_length_Å": 0.97}, "ωB97M-V_levels_eV": {"highest filled": -8.526, "lowest empty": 0.333}, "ωB97M-V_dipole_D": 4.19, "ωB97M-V_SMD_solvation_energy_kJ_per_mol": -285.2, "CCSD_T1_diagnostic": 0.0129, "B3LYP-D4_zero_point_energy_kJ_per_mol": 247.7, "B3LYP-D4_symmetric_stretch_of_the_bonds_to_the_centre_cm⁻¹": 277, "symmetry_number": 12, "searched": {"relaxations by the learned potential": 264, "constitutions ranked by DFT": 9, "forms that DFT began to relax": 6}, "other_forms": [{"form": "[Cu(H₂O)₃]⁺", "spin": "singlet", "shape": "T-shaped", "donors": {"H₂O": 3}, "free_energy_above_it_with_no_outer_waters_kJ_per_mol": {"ωB97M-V": -3.2, "PBE0-D3(BJ)": -3.8, "r²SCAN-D4": -4.4, "LC-ωPBE-D3(BJ)": -6.5}}, {"form": "[Cu(H₂O)₂]⁺", "spin": "singlet", "shape": "linear", "donors": {"H₂O": 2}, "free_energy_above_it_with_no_outer_waters_kJ_per_mol": {"ωB97M-V": -0.9, "PBE0-D3(BJ)": -2.3, "r²SCAN-D4": 0.8, "LC-ωPBE-D3(BJ)": -6.2}}], "forms_compared_with_outer_waters": {"about": "Each is from its own search, and as DFT left it. Their free energies are by ωB97M-V and the learned potential's vibrations, and are unsure by about 10 kJ/mol. ", "forms": [{"form": "[Cu(H₂O)₄]⁺", "spin": "singlet", "shape": "tetrahedral", "donors": {"H₂O": 4}, "free_energy_kJ_per_mol": 0}, {"form": "[Cu(H₂O)₃]⁺", "spin": "singlet", "shape": "trigonal planar", "donors": {"H₂O": 3}, "free_energy_kJ_per_mol": 6}]}, "its_clusters_with_outer_waters": [{"hydrogen_bonds_given_to_the_outer_waters": 8, "hydrogen_bonds_taken_from_them": 4, "ωB97M-V_charge_on_them_e": 0.31, "B3LYP-D4_bonds_to_the_centre_Å": {"H₂O": [2.062, 2.175, 2.176, 2.201]}, "ωB97M-V_chemical_potential_less_that_with_no_outer_waters_kJ_per_mol": -1.8}, {"hydrogen_bonds_given_to_the_outer_waters": 8, "hydrogen_bonds_taken_from_them": 4, "ωB97M-V_charge_on_them_e": 0.32, "B3LYP-D4_bonds_to_the_centre_Å": {"H₂O": [2.064, 2.183, 2.183, 2.208]}, "ωB97M-V_chemical_potential_less_that_with_no_outer_waters_kJ_per_mol": -3.8}]}, {"species": "C₆H₈N₃O₂⁻", "spin": "singlet", "the_ligands'_movable_protons_are_on": {"ring N (like atom 4)": 1}, "most_positive_proton": {"on": "N", "ωB97M-V_charge_e": 0.343, "B3LYP-D4_bond_length_Å": 1.027}, "ωB97M-V_most_negative_donor's_charge_e": -0.76, "ωB97M-V_levels_eV": {"highest filled": -8.426, "lowest empty": 1.103}, "ωB97M-V_dipole_D": 8.77, "ωB97M-V_SMD_solvation_energy_kJ_per_mol": -278.2, "CCSD_T1_diagnostic": 0.014, "B3LYP-D4_zero_point_energy_kJ_per_mol": 387.1, "symmetry_number": 1, "searched": {"relaxations by the learned potential": 440, "constitutions ranked by DFT": 8, "forms that DFT began to relax": 18}, "other_forms": [{"form": "C₆H₈N₃O₂⁻", "spin": "singlet", "the_ligands'_movable_protons_are_on": {"ring N (like atom 5)": 1}, "free_energy_above_it_with_no_outer_waters_kJ_per_mol": {"ωB97M-V": -2.7, "PBE0-D3(BJ)": -1.7, "r²SCAN-D4": -2.8, "LC-ωPBE-D3(BJ)": -2.7}}], "forms_compared_with_outer_waters": {"about": "Each is from its own search, and as DFT left it. Their free energies are by ωB97M-V and the learned potential's vibrations, and are unsure by about 10 kJ/mol. ", "forms": [{"form": "C₆H₈N₃O₂⁻", "spin": "singlet", "the_ligands'_movable_protons_are_on": {"ring N (like atom 4)": 1}, "free_energy_kJ_per_mol": 0}, {"form": "C₆H₈N₃O₂⁻", "spin": "singlet", "the_ligands'_movable_protons_are_on": {"ring N (like atom 5)": 1}, "free_energy_kJ_per_mol": 1}]}, "its_clusters_with_outer_waters": [{"hydrogen_bonds_given_to_the_outer_waters": 1, "hydrogen_bonds_taken_from_them": 7, "ωB97M-V_charge_on_them_e": -0.47, "ωB97M-V_chemical_potential_less_that_with_no_outer_waters_kJ_per_mol": -13.9}, {"hydrogen_bonds_given_to_the_outer_waters": 1, "hydrogen_bonds_taken_from_them": 8, "ωB97M-V_charge_on_them_e": -0.51, "ωB97M-V_chemical_potential_less_that_with_no_outer_waters_kJ_per_mol": -20.8}, {"hydrogen_bonds_given_to_the_outer_waters": 1, "hydrogen_bonds_taken_from_them": 7, "ωB97M-V_charge_on_them_e": -0.48, "ωB97M-V_chemical_potential_less_that_with_no_outer_waters_kJ_per_mol": -19.3}]}, {"species": "[Cu(C₆H₈N₃O₂)(H₂O)]", "spin": "singlet", "coordination_number": 3, "shape": "distorted trigonal planar", "bonds_to_the_centre": [{"donor": "ring N (like atom 4) of C₆H₈N₃O₂", "B3LYP-D4_lengths_Å": [1.959], "ωB97M-V_bond_orders": [0.23]}, {"donor": "amine N of C₆H₈N₃O₂", "B3LYP-D4_lengths_Å": [2.104], "ωB97M-V_bond_orders": [0.13]}, {"donor": "H₂O", "B3LYP-D4_lengths_Å": [2.034], "ωB97M-V_bond_orders": [0.14]}], "ωB97M-V_charges_e": {"Cu": 0.72, "C₆H₈N₃O₂": -0.81, "H₂O": 0.08}, "the_ligands'_movable_protons_are_on": {"ring N (like atom 5)": 1}, "most_positive_proton": {"on": "O", "ωB97M-V_charge_e": 0.436, "B3LYP-D4_bond_length_Å": 0.971}, "ωB97M-V_levels_eV": {"highest filled": -8.169, "lowest empty": 0.63}, "ωB97M-V_dipole_D": 24.88, "ωB97M-V_SMD_solvation_energy_kJ_per_mol": -227.6, "CCSD_T1_diagnostic": 0.0162, "B3LYP-D4_zero_point_energy_kJ_per_mol": 457.9, "symmetry_number": 1, "searched": {"relaxations by the learned potential": 264, "constitutions ranked by DFT": 32, "forms that DFT began to relax": 9}, "B3LYP-D4_harmonic_wavenumbers_cm⁻¹": "24 43 46 64 82 128 135 141 154 205 238 303 322 343 372 385 420 500 539 560 606 656 672 693 737 800 820 854 877 922 947 994 1026 1052 1083 1125 1149 1153 1230 1257 1278 1307 1352 1371 1377 1427 1432 1477 1531 1578 1579 1593 1621 3029 3085 3118 3277 3284 3467 3535 3600 3757 3827", "B3LYP-D4_atoms_Å": "Cu 0.000 0.000 0.000; N -1.618 0.611 1.197; C -1.778 -0.188 2.426; C -0.427 -0.340 3.161; C 0.530 -1.307 2.536; C 1.161 -2.383 3.115; N 1.944 -2.944 2.129; C 1.782 -2.227 0.999; N 0.933 -1.228 1.209; C -2.823 0.404 3.406; O -3.078 1.636 3.327; O -3.327 -0.398 4.240; H -1.485 1.591 1.466; H -2.495 0.599 0.671; H -2.135 -1.187 2.135; H -0.617 -0.678 4.189; H 0.036 0.660 3.235; H 1.120 -2.785 4.124; H 2.286 -2.457 0.062; O 0.099 0.827 -1.855; H 2.546 -3.759 2.232; H 0.569 0.312 -2.530; H -0.756 1.056 -2.254", "forms_compared_with_outer_waters": {"about": "Each is from its own search, and as DFT left it. Their free energies are by ωB97M-V and the learned potential's vibrations, and are unsure by about 10 kJ/mol. ", "forms": [{"form": "[Cu(C₆H₈N₃O₂)(H₂O)]", "spin": "singlet", "shape": "trigonal planar", "donors": {"amine N of C₆H₈N₃O₂": 1, "ring N (like atom 4) of C₆H₈N₃O₂": 1, "H₂O": 1}, "the_ligands'_movable_protons_are_on": {"ring N (like atom 5)": 1}, "free_energy_kJ_per_mol": 0}, {"form": "[Cu(C₆H₈N₃O₂)(H₂O)]", "spin": "singlet", "shape": "T-shaped", "donors": {"amine N of C₆H₈N₃O₂": 1, "ring N (like atom 4) of C₆H₈N₃O₂": 1, "H₂O": 1}, "the_ligands'_movable_protons_are_on": {"ring N (like atom 5)": 1}, "free_energy_kJ_per_mol": 5}]}, "its_clusters_with_outer_waters": [{"hydrogen_bonds_given_to_the_outer_waters": 3, "hydrogen_bonds_taken_from_them": 5, "ωB97M-V_charge_on_them_e": -0.08, "B3LYP-D4_bonds_to_the_centre_Å": {"ring N (like atom 4) of C₆H₈N₃O₂": [2.031], "amine N of C₆H₈N₃O₂": [2.055], "H₂O": [2.026]}, "ωB97M-V_chemical_potential_less_that_with_no_outer_waters_kJ_per_mol": -22.6}], "the_first_cluster's_B3LYP-D4_atoms_Å": "Cu 0.000 0.000 0.000; N -1.396 1.300 -0.765; C -1.629 1.196 -2.217; C -0.288 1.231 -2.991; C 0.494 -0.041 -2.900; C 0.788 -0.961 -3.882; N 1.480 -1.977 -3.262; C 1.584 -1.676 -1.955; N 0.998 -0.510 -1.694; C -2.404 -0.077 -2.589; O -2.773 -0.171 -3.789; O -2.604 -0.960 -1.708; H -2.285 1.239 -0.267; H -1.024 2.231 -0.554; H -2.236 2.047 -2.569; H 0.304 2.077 -2.602; H -0.499 1.443 -4.047; H 0.565 -0.973 -4.945; H 2.081 -2.314 -1.228; O -3.290 -1.112 0.922; O 0.600 -0.418 1.889; H 1.807 -2.864 -3.680; H -2.884 -1.973 1.160; H -3.013 -0.970 -0.015; H 0.182 0.270 2.469; H 0.367 -1.317 2.249; O 2.605 1.771 -0.392; H 2.956 1.256 0.373; H 2.135 1.094 -0.916; O -1.462 -3.449 -1.481; H -2.060 -3.960 -2.082; H -1.737 -2.512 -1.615; O 3.276 0.217 1.810; H 2.343 -0.100 1.888; H 3.792 -0.571 1.583; O -3.098 1.217 2.266; H -3.763 1.195 2.969; H -3.151 0.329 1.822; O 0.814 -4.995 -1.443; H 0.064 -4.354 -1.452; H 1.398 -4.684 -0.735; O 2.097 -4.692 -3.864; H 3.019 -4.976 -3.772; H 1.680 -4.881 -2.987; O -2.017 -3.611 1.162; H -1.825 -3.651 0.187; H -2.530 -4.407 1.368; O -3.116 -4.694 -3.254; H -3.415 -3.901 -3.771; H -3.918 -5.038 -2.834; O -3.800 -2.482 -4.692; H -3.440 -1.632 -4.310; H -4.758 -2.349 -4.748; O -0.562 1.713 3.002; H -0.511 1.966 3.935; H -1.526 1.562 2.805; O 0.606 3.314 0.928; H 0.239 2.755 1.643; H 1.278 2.755 0.480; O 0.003 -2.856 2.798; H 0.754 -3.461 2.701; H -0.701 -3.212 2.198"}], "run_times": ["a search by a learned potential (OrbMol-v2, with a cheap continuum), with single points by B3LYP-D4 in C-PCM water in PySCF, 2 runs (3 to 16 atoms): 18 to 95 s each on 8 vCPUs (AMD EPYC).", "relaxation of the likeliest forms by B3LYP-D4 in C-PCM water, in PySCF, 2 runs (3 to 13 atoms): 17 to 305 s each on 4 vCPUs (AMD EPYC).", "a search by a learned potential (OrbMol-v2, with a cheap continuum), with single points and forces by B3LYP-D4 in C-PCM water in PySCF (13 atoms): 83 s on 8 vCPUs (AMD EPYC).", "vibrations by B3LYP-D4 in C-PCM water, in PySCF, 4 runs (3 to 13 atoms): 5 to 208 s each on 4 vCPUs (AMD EPYC).", "def2-TZVPD single points in PySCF, in four functionals in SMD water, and in ωB97M-V also in C-PCM and a vacuum, 12 runs (3 to 23 atoms): 11 to 1,663 s each on 4 vCPUs (AMD EPYC, Intel Xeon).", "a search of outer waters by a learned potential (OrbMol-v2, with a cheap continuum), 12 runs (46 to 62 atoms): 643 to 1,283 s each on 32 vCPUs (AMD EPYC, Intel Xeon).", "relaxation with outer waters by B3LYP-D4 in C-PCM water, in PySCF, 11 runs (46 to 59 atoms): 387 to 1,450 s each on 16 vCPUs (AMD EPYC, Intel Xeon).", "def2-TZVPD single points in PySCF, in three functionals in SMD water, 4 runs (46 to 49 atoms): 637 to 1,025 s each on 16 vCPUs (AMD EPYC).", "vibrations with outer waters by B3LYP-D4 in C-PCM water, in PySCF, 13 runs (49 to 62 atoms): 1,102 to 4,147 s each on 32 vCPUs (AMD EPYC, Intel Xeon).", "a search by a learned potential (OrbMol-v2, with a cheap continuum), with single points by B3LYP-D4 in C-PCM water in PySCF (19 atoms): 250 s on 16 vCPUs (AMD EPYC).", "relaxation of the likeliest forms by B3LYP-D4 in C-PCM water, in PySCF, 2 runs (19 atoms): 378 to 597 s each on 8 vCPUs (AMD EPYC).", "a search by a learned potential (OrbMol-v2, with a cheap continuum), with single points and forces by B3LYP-D4 in C-PCM water in PySCF, 2 runs (19 to 29 atoms): 260 to 953 s each on 16 vCPUs (AMD EPYC).", "vibrations by B3LYP-D4 in C-PCM water, in PySCF, 3 runs (19 to 23 atoms): 224 to 571 s each on 16 vCPUs (AMD EPYC, Intel Xeon).", "def2-TZVPD single points in PySCF, in three functionals in SMD water, 8 runs (55 to 62 atoms): 621 to 1,591 s each on 32 vCPUs (AMD EPYC, Intel Xeon).", "relaxation of the likeliest forms by B3LYP-D4 in C-PCM water, in PySCF (29 atoms): 1,320 s on 16 vCPUs (AMD EPYC).", "a search for forms with more bound waters by a learned potential (OrbMol-v2, with a cheap continuum), with single points by B3LYP-D4 in C-PCM water in PySCF (26 atoms): 90 s on 8 vCPUs (Intel Xeon).", "relaxation with outer waters by B3LYP-D4 in C-PCM water, in PySCF (62 atoms): 1,051 s on 32 vCPUs (AMD EPYC)."]}